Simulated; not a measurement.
{"formula": "GaPSe4", "space_group": "P222", "property": "refractive index and optical absorption", "method": {"name": "r²SCAN+rVV10 by independent particles, moved to HSE06's gap, without excitons, local fields, phonons or spin–orbit coupling", "program": "dft", "known_error": "In our tests on 54 crystals with direct gaps over 1.2 eV, it missed the refractive index measured below the gap by 3% on average, while Abbe numbers were about a quarter too high, and absorption near the edge was often only half the measured."}, "notes": ["Local fields would lower the index and the absorption most for light polarised perpendicular to its chains.", "The onsets share the error of HSE06's gap. In our tests on 150 semiconductors to which it gave 1 to 4 eV, HSE06 missed the measured gap by 0.3 eV on average, and was up to about 1 eV too narrow in ionic ones.", "Coordinates of k are in the reciprocal axes of the conventional cell.", "The remaining notes are on the crystal's structure and ground state.", "The gap in r²SCAN+rVV10 is typically 20 to 30% too narrow, by our tests."], "values": {"refractive_index_at_long_wavelengths": 2.43, "electronic_permittivity": 5.9, "refractive_index_at_589_nm": 2.6, "refractive_index_at_589_nm_by_polarisation": {"along a": 2.67, "along b": 2.64, "along c": 2.5}, "birefringence_at_long_wavelengths": 0.167, "birefringence_at_589_nm": 0.173, "abbe_number": null, "onset_of_direct_absorption_at_1_per_μm_eV": 2.73, "onset_above_band_gap_eV": 0.21, "onset_of_direct_absorption_at_10_per_μm_eV": 3.11, "direct_absorption_at_589_nm_per_μm": 0, "efficiency_of_an_ideal_solar_cell_0.5_μm_thick_by_direct_absorption_percent": 7.9}, "structure": {"cell": {"a": 6.074, "b": 6.089, "c": 9.105}, "sites": [["Ga", "1a", 0, 0, 0], ["Ga", "1g", 0, 0.5, 0.5], ["P", "1b", 0.5, 0, 0], ["P", "1d", 0, 0, 0.5], ["Se", "4u", 0.2124, 0.2295, 0.3708], ["Se", "4u", 0.2723, 0.2181, 0.875]], "relaxed_in": "r²SCAN+rVV10", "starting_structure": "a calculated one from the Open Quantum Materials Database"}, "ground_state": {"method": "r²SCAN+rVV10", "program": "dft", "energy_above_hull_meV_per_atom": 45, "magnetic_order": "none"}, "notes_on_the_results": {"notes": ["Every transition is moved up by 0.67 eV, which makes the least direct gap 2.57 eV, as in HSE06. The band gap in HSE06 is 2.52 eV, and without phonons nothing is absorbed between the two.", "The transition across r²SCAN+rVV10's least direct gap, at the zone-boundary point k = (0, 0.5, 0), is weak: its Kane energy 2|p|²/m is 0.02 eV, as a mean over polarisations (0.07 along a, 0.00 along b and 0.00 along c). The first transition at that point whose mean Kane energy is 1 eV or more lies 1.96 eV higher.", "Some polarisation reaches 1 per μm at 2.70 eV, and at 2.78 eV all of them do, a spread of 0.08 eV. By axis, it is first reached at 2.76 eV along a, 2.78 eV along b and 2.70 eV along c.", "Up to 10 eV, the mean ε₂, smoothed by 0.1 eV, has peaks of 7.6 at 5.1 eV, 7.4 at 6.2 eV, 8.4 at 7.5 eV and 7.1 at 8.6 eV.", "The mean index rises by 0.1839 from 656 to 486 nm, for an Abbe number of 8.7, which doesn't count, since the crystal absorbs at or near those wavelengths.", "Sunlight (AM1.5G) offers 6.0 mA/cm² above the band gap of 2.52 eV, of which a film 500 nm thick on a mirror, with no reflection at its front, absorbs 3.9 by direct transitions. With only the radiative loss of a perfect absorber with that gap, a film's efficiency would be 7.9%.", "The remaining notes are on the crystal's structure and ground state.", "The crystal lies 45 meV per atom above another structure of this formula, one built by analogy with a form of GaPS₄, in space group P2_1/c."]}, "run_times": {"this_property": ["HSE06 single point with band energies (12 atoms, 32 k-points, bands at 4 k-points): 31 s on 16 vCPUs (AMD EPYC).", "r²SCAN+rVV10 single point with independent-particle optics (12 atoms, 75 k-points, 143 bands, k·p interpolation between the k-points): 94 s on 4 vCPUs (Intel Xeon).", "r²SCAN+rVV10 single point with independent-particle optics (12 atoms, 75 k-points, 1 k-point for the optics, 23 empty bands): 55 s on 4 vCPUs (Intel Xeon).", "Together these used 18 vCPU-minutes."]}}